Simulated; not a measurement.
{"formula": "Ba5Nb4O15", "space_group": "P-3m1", "property": "the electronic and static permittivities, Born charges and optical vibrations at Γ", "method": {"name": "the dielectric response, starting from the crystal as relaxed in HSE06+D3", "program": "our DFT code", "run_in": "HSE06+D3", "as_run": ["Our DFT code calculated the response to a field and the vibrations at Γ by perturbation theory in HSE06+D3, for the relaxed crystal. The force constants come from a coarser k-mesh than usual, and are corrected by the change that r²SCAN shows between the two."], "by_quantity": ["birefringence: HSE06+D3, of the electrons alone, at long wavelengths; in size", "refractive index: HSE06+D3, of the electrons alone, at long wavelengths"], "in_general": "Perturbation theory gives the electronic permittivity and, except in most magnets, the Born charges. Where it can't take the ground state's functional, another stands in. Harmonic vibrations give the ions' part. Against measurements, r²SCAN's electronic permittivity was typically 5% off (HSE06's 2%), at worst 31% high or 66% low, and the top frequency 3%. Across 120 crystals, r²SCAN's static permittivity was typically 4% off below 20, and 21% above. Our DFT code gives the electrons' response and force constants. A repeat uses VASP. Our own scripts take slopes where runs give only forces or Berry phases, impose symmetry and sum rules, find the modes, and apply Gonze and Lee's formulas."}, "notes": ["Our DFT code calculated the response to a field and the vibrations at Γ by perturbation theory in HSE06+D3, for the relaxed crystal. The force constants come from a coarser k-mesh than usual, and are corrected by the change that r²SCAN shows between the two."], "structure": {"cell": {"a": 5.739, "c": 11.667}, "sites": [["Ba", "1a", 0, 0, 0], ["Ba", "2d", "1/3", "2/3", 0.209], ["Ba", "2d", "1/3", "2/3", 0.5706], ["Nb", "2c", 0, 0, 0.3173], ["Nb", "2d", "1/3", "2/3", 0.8948], ["O", "3e", 0.5, 0, 0], ["O", "6i", 0.1642, 0.8358, 0.3875], ["O", "6i", 0.1692, 0.8308, 0.808]], "relaxed_in": "HSE06+D3", "starting_structure": "a measured one from the Crystallography Open Database"}, "values": {"electronic_permittivity": 4.42, "static_permittivity": 50.9, "refractive_index": 2.102, "birefringence": 0.117, "lowest_optical_vibration_at_Γ_in_cm⁻¹": 72, "highest_vibration_at_Γ_without_the_longitudinal_shift_in_cm⁻¹": 887, "highest_vibration_at_Γ_with_the_longitudinal_shift_in_cm⁻¹": 892}, "notes_on_the_results": {"notes": ["Electronic permittivity ε∞, with the ions held: 4.58 in the plane of a and b and 4.09 along c, with a mean of 4.42. Well below the gap and above the vibrations, the mean gives a refractive index of 2.102, and the birefringence is 0.117, with the lower index for a field along c.", "Born charges in e, as means over directions, with their range over an element's sites: Ba +2.65 to +3.11, Nb +5.85 to +7.19, O −2.99 to −2.45.", "Static permittivity, with the ions free and the cell held: 66.3 in the plane of a and b and 20.2 along c, with a mean of 50.9. Of the 46.5 that the ions add to the mean, 23.4 comes from the vibration at 129 cm⁻¹ (kinetic energy 73% O and 26% Ba), 9.28 from that at 72 cm⁻¹ (77% Ba and 14% O) and 5.33 from that at 204 cm⁻¹ (66% Nb and 27% O). The polar vibrations' mean frequency, weighted by what each adds and taken over inverse squares, is 112 cm⁻¹.", "Optical vibrations at Γ, without the longitudinal shift, run from 72 to 887 cm⁻¹, and number 69. The lowest one's kinetic energy is 77% Ba and 14% O, and the highest one's 96% O. With the field that a long polar wave brings, the highest frequency in any direction is 892 cm⁻¹."]}, "run_times": {"this_calculation": ["Our DFT code, HSE06+D3 DFPT Γ-point phonons with their ground state (24 atoms, 18 k-points): 22 min on 16 vCPUs (AMD EPYC).", "Our DFT code, r²SCAN DFPT Γ-point phonons with their ground state, 2 runs (24 atoms): 5.3 min (18 k-points) and 5.6 min (36 k-points) on 16 vCPUs.", "Our DFT code, HSE06 single point (24 atoms, 9 k-points): 52 s on 16 vCPUs (AMD EPYC).", "Our DFT code, HSE06 DFPT permittivity and Born charges with their ground state (24 atoms, 9 k-points): 4.7 min on 16 vCPUs (AMD EPYC).", "Our DFT code, HSE06 DFPT permittivity and Born charges with their ground state (24 atoms, 36 k-points): 9.0 min on 32 vCPUs (Intel Xeon).", "Our DFT code, r²SCAN DFPT permittivity and Born charges with their ground state (24 atoms, 9 k-points): 69 s on 4 vCPUs (AMD EPYC).", "Our DFT code, r²SCAN DFPT permittivity and Born charges with their ground state (24 atoms, 36 k-points, 48-point k-mesh for the field's response in a reduced basis): 2.9 min on 16 vCPUs (AMD EPYC).", "Together these used 16 vCPU-hours."]}}